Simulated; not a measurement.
{"formula": "AgAu5", "space_group": "P-62m", "property": "plasma frequency and Fermi velocity", "method": {"name": "r²SCAN", "program": "The DFT code and BoltzTraP2 26.3.1", "known_error": "In our tests on 28 metals, its plasma frequencies missed the measured ones by 13% in the median and were mostly too high, most of all in the magnets Fe and FeSn, at 1.7 and 2.6 times the measured."}, "notes": ["BoltzTraP2 interpolated the bands from 168 irreducible k-points. The sums over the Fermi surface are at 300 K, without spin–orbit coupling. The plasma frequency is Drude's, unscreened. All electrons are taken to have one mean free path λ, which isn't calculated. Correlations that make electrons heavier are left out."], "values": {"plasma_frequency_eV": 8.1, "rms_fermi_velocity_1e5_m_per_s": 12.8, "resistivity_times_mean_free_path_1e-16_ohm_m2": 9.76, "lowest_plasma_frequency_eV": 8.03, "highest_plasma_frequency_eV": 8.13, "resistivity_times_mean_free_path_along_best_axis_1e-16_ohm_m2": 9.69, "resistivity_times_mean_free_path_along_worst_axis_1e-16_ohm_m2": 9.9}, "structure": {"cell": {"a": 5.014, "c": 4.829}, "sites": [["Ag", "1a", 0, 0, 0], ["Au", "2c", "1/3", "2/3", 0], ["Au", "3g", 0.3336, 0, 0.5]], "relaxed_in": "r²SCAN", "starting_structure": "a calculated one from the Alexandria database"}, "ground_state": {"method": "r²SCAN", "program": "dft", "energy_above_hull_meV_per_atom": 9, "magnetic_order": "none"}, "notes_on_the_results": {"notes": ["The plasma frequency is 8.13 eV in the ab plane and 8.03 along c, with a root mean square of 8.10. On their own k-mesh, these sums have 0.27 states per eV and atom at the Fermi level.", "The resistivity times λ is 9.69 × 10⁻¹⁶ Ω m² in the ab plane and 9.90 along c, with a harmonic mean of 9.76."]}, "run_times": {"this_property": ["r²SCAN single point with band energies, 3 runs (6 atoms, 8×8×8 k-mesh): from 25 s (bands at 72 k-points) to 70 s (bands at 320 k-points) on 4 vCPUs (Intel Xeon), summing to 2.2 min.", "BoltzTraP2, band interpolation and Boltzmann transport, 2 runs (6 atoms, 5 bands): 10 s (72 irreducible k-points) and 13 s (168 irreducible k-points) on 4 vCPUs (Intel Xeon).", "Together these used 10 vCPU-minutes."]}}